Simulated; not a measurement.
{"formula": "C16H10CrO6S", "space_group": "P2_1/m", "property": "band gap", "method": {"name": "HSE06, without phonons or spin–orbit coupling, but for the values that name the coupling", "program": "dft", "known_error": ""}, "notes": ["Coordinates of k are in the reciprocal axes of the conventional cell."], "structure": {"cell": {"a": 9.034, "b": 7.396, "c": 12.255, "beta": 106.5}, "sites": [["Cr", "2e", 0.2216, 0.25, 0.1521], ["H", "2e", 0.0777, 0.25, 0.5976], ["H", "2e", 0.1538, 0.25, 0.3962], ["H", "2e", 0.1808, 0.25, 0.807], ["H", "2e", 0.4628, 0.25, 0.8983], ["H", "2e", 0.6473, 0.25, 0.7839], ["H", "2e", 0.8354, 0.25, 0.1744], ["H", "4f", 0.1698, 0.6294, 0.7019], ["H", "4f", 0.4281, 0.6295, 0.8454], ["C", "2e", 0.0413, 0.25, 0.033], ["C", "2e", 0.2013, 0.25, 0.6378], ["C", "2e", 0.2593, 0.25, 0.7547], ["C", "2e", 0.2707, 0.25, 0.451], ["C", "2e", 0.3045, 0.25, 0.5708], ["C", "2e", 0.3997, 0.25, 0.4123], ["C", "2e", 0.4103, 0.25, 0.2966], ["C", "2e", 0.4195, 0.25, 0.8064], ["C", "2e", 0.4662, 0.25, 0.6244], ["C", "2e", 0.5241, 0.25, 0.7427], ["C", "2e", 0.6155, 0.25, 0.2043], ["C", "2e", 0.7889, 0.25, 0.2473], ["C", "4f", 0.1394, 0.0636, 0.2225], ["C", "4f", 0.2964, 0.0768, 0.0685], ["O", "2e", 0.558, 0.25, 0.3029], ["O", "2e", 0.9299, 0.25, 0.9581], ["O", "4f", 0.0879, 0.5505, 0.2636], ["O", "4f", 0.3287, 0.5221, 0.0065], ["S", "2e", 0.5702, 0.25, 0.5262]], "relaxed_in": "r²SCAN+rVV10", "starting_structure": "a measured one from the Crystallography Open Database"}, "values": {"band_gap_eV": 2.82, "gap_type": "direct", "valence_top_at": "zone-boundary point k = (0.5, 0, −0.5)", "conduction_bottom_at": "zone-boundary point k = (0.5, 0, −0.5)", "least_direct_gap_eV": 2.82, "band_gap_with_spin_orbit_eV": 2.82}, "ground_state": {"method": "r²SCAN+rVV10", "program": "dft", "energy_above_hull_meV_per_atom": 354, "band_gap_eV": 2.17, "magnetic_order": "none"}, "notes_on_the_results": {"notes": ["The conduction bands are as low at the zone-boundary point k = (0.5, 0, 0), to within 0.01 eV.", "Spin–orbit coupling doesn't change the gap in r²SCAN on this structure, and so is taken not to change HSE06's.", "The remaining notes are on the crystal's structure and ground state.", "Its volume ends 8% smaller than in the measured structure from which it began. The calculation leaves out thermal and zero-point expansion."]}, "run_times": {"this_property": ["HSE06 single point with band energies (68 atoms, 12 k-points, bands at 7 k-points): 38 s on 32 vCPUs (Intel Xeon).", "r²SCAN single point, 2 runs (68 atoms): 11 s (60 k-points) and 17 s (12 k-points) on 16 vCPUs.", "r²SCAN single point with band energies, 3 runs (68 atoms, 12 k-points): from 29 s (bands at 22 k-points) to 2.3 min (bands at 61 k-points) on 16 vCPUs (Intel Xeon), summing to 3.6 min.", "r²SCAN+SOC single point with band energies (68 atoms, 12 k-points, with a search for the band edges over many further k-points): 2.1 min on 16 vCPUs (Intel Xeon).", "Together these used 2.0 vCPU-hours.", "Of these, the runs added for a study of the band edges with spin–orbit coupling (methods run: r²SCAN, r²SCAN+SOC) used 98 vCPU-minutes.", "A calculation may also rest on runs that weren't added for it."]}}